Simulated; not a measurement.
{"formula": "BeSnAsP", "space_group": "I2_12_12_1", "property": "point defect", "of": {"defect": "C on As's site"}, "method": {"name": "DD-RSH-CAM supercell at one k-point, with the atoms held where r²SCAN left them after a search in PBEsol, and corrected for its size", "program": "VASP 6.6.1, with our DFT code for the band gap and the permittivities, and pydefect 0.10.1 for the correction", "known_error": "Four deep acceptors' levels were 0.4 to 1.2 eV deeper than measured."}, "notes": ["Charges from +1 to −1 were calculated, in a supercell of 48 atoms whose images lie 10.3 Å apart. There, at one mean-value k-point, away from Γ, VASP relaxed seven defect structures with PBEsol, and then, with r²SCAN, the best at each charge that the defect held. A relaxation stops, often at its first step in the second functional, once it is predicted to gain under 4 meV more in the first or 8 meV in the second, and that gain is counted. One that runs out of steps may have up to 50 meV left. The size correction (after Kumagai and Oba) uses a static permittivity of 12.4 to 12.6 by axis.", "Only the nearest neighbours are listed, so longer bonds may be left out.", "A shallow level's depth isn't the hybrid's own, since the model takes its mass and permittivity from the study in r²SCAN."], "caution": "Some of these results are doubtful; see the notes after them.", "structure": {"cell": {"a": 5.509, "b": 5.508, "c": 11.087}, "sites": [["Be", "4c", 0, 0.25, 0.1321], ["Sn", "4c", 0, 0.25, 0.6268], ["As", "4b", 0.25, 0.443, 0], ["P", "4a", 0.2026, 0, 0.25]], "relaxed_in": "r²SCAN", "starting_structure": "a calculated one from the Open Quantum Materials Database"}, "values": {"host_band_gap_eV": 1.4, "stable_charges": [0, -1], "transition_levels": [{"charges": "0/-1", "above_valence_band_eV": 0.03, "below_conduction_band_eV": 1.38, "kind": "shallow acceptor"}]}, "ground_state": {"method": "r²SCAN", "program": "our DFT code", "energy_above_hull_meV_per_atom": 8, "magnetic_order": "none"}, "notes_on_the_results": {"notes": ["VASP then ran DD-RSH-CAM on two of the defect's structures and on the perfect cell, with the atoms held. Those are the states that were stable in r²SCAN or might become so, and the hybrid hasn't tested any other charge. The valence-band top is the perfect cell's highest level, moved by r²SCAN's step from its k-point to the true top, and the gap of 1.4 eV is DD-RSH-CAM's by our DFT code. These values leave out spin–orbit coupling, which narrows the ground state's gap by 0.04 eV. DD-RSH-CAM's share of exact exchange falls from 100% at short range to 9% at long range, which is the inverse of the crystal's electronic permittivity, and is half way between at 0.4 Å.", "As the Fermi level rises through the gap, the defect's charge goes from 0 to −1. (0/−1) is shallow: no deeper state of its hole was found, and a hydrogen-like model with a calculated band mass of 0.3 free-electron masses binds it by roughly 0.026 eV. No positive state was found to be stable in the gap.", "Counting from the valence-band top, the study from r²SCAN's energies, in HSE06's gap of 1.4 eV, has (0/−1) shallow, about 0.026 eV from the valence-band top by a hydrogen-like model.", "At a charge of −1, it has 2 Be at 1.84 Å and 2 Sn at 2.20 Å, where As had 2 Be at 2.27 Å and 2 Sn at 2.59 Å.", "In DD-RSH-CAM some of the charge is in a band at a charge of 0, so that state is left out.", "These further numbers aren't settled. A state at a charge of 0 isn't counted, since some of the charge is in a band. If it is counted, then by DD-RSH-CAM's own states, at 0 and −1, (0/−1) lies 0.13 eV above the valence-band top. The energy of so spread a hole depends on the cell. At its one k-point, the perfect crystal's highest filled level lies 0.30 eV below the valence-band top, and the hole gains up to 0.18 eV by exchange with itself.", "The remaining notes are on the crystal's structure and ground state.", "At its size, the gap in r²SCAN is typically 20 to 40% too narrow, by our tests, and can be under half the real one."]}, "run_times": {"this_property": ["Our DFT code, r²SCAN DFPT permittivity and Born charges with their ground state (8 atoms, 128 k-points, 432-point k-mesh for the density and further k-points of its own for the field's response): 2.7 min on 16 vCPUs (AMD EPYC).", "Our DFT code, RPA@r²SCAN dielectric matrix at one q-point with its ground state (8 atoms, 4 k-points, 702 empty bands, 150 eV screening cutoff): 13 s on 16 vCPUs (AMD EPYC).", "Our DFT code, DD-RSH-CAM single point (8 atoms, 5×5×5 k-mesh): 58 s on 16 vCPUs (AMD EPYC).", "Our DFT code, DD-RSH-CAM's screened stand-in single point with band energies (8 atoms, 5×5×5 k-mesh, bands at 4 k-points): 1.8 min on 16 vCPUs (AMD EPYC).", "Our DFT code, r²SCAN single point (8 atoms, 48 k-points): 8 s on 4 vCPUs (AMD EPYC).", "Our DFT code, HSE06 single point with band energies (8 atoms, 5×5×5 k-mesh, bands at 4 k-points): 99 s on 16 vCPUs (AMD EPYC).", "Our DFT code, r²SCAN single point with band energies (8 atoms, 128 k-points, bands at 4 k-points): 10 s on 4 vCPUs (AMD EPYC).", "Our DFT code, r²SCAN DFPT Γ-point phonons, permittivity and Born charges with their ground state (8 atoms, 128 k-points, 432-point k-mesh for the density and further k-points of its own for the field's response): 3.2 min on 16 vCPUs (AMD EPYC).", "pydefect, finite-size charge corrections, 7 runs: 2 s each on 4 vCPUs, summing to 14 s.", "Its runs, timed or not, include those on the perfect crystal, and the semilocal search for the defect's structures."]}}